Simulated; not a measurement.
{"formula": "Mg3Au4", "space_group": "R-3", "property": "orbital make-up of the electronic states", "method": {"name": "r²SCAN, with Löwdin's projections of the states", "program": "our DFT code", "known_error": "In our tests on 61 crystals, our DFT code and VASP agreed within 0.05 eV on a centre and 1 point on a share nine times in ten, but another choice of orbitals often changes a share by 10 to 60% of itself, and typically moves a centre by 0.1 eV, or by 0.3 for an early metal's d and 0.7 for a metal's p."}, "notes": ["Our DFT code projects the states on free atoms' orbitals, made orthogonal by Löwdin's method, and our own script averages over energy, so counts and shares are approximate.", "A shell's centre is the mean energy of the middle 80% of its filled states, over all its element's atoms, and its marks are the means around their 10% and 90% points. Its count includes its share of the bonds, so a formally empty shell has one too.", "Energies are from the Fermi level, and states are counted down to −12 eV. A shell may have gaps between its marks, so its centre is a mean and needn't be a level. Weight in a distant band can pull a mark far out, and the centre too.", "Densities of states are of both spins, and are converged to about 5%, except beside narrow peaks and in dips. Those at the Fermi level are averaged over about 0.1 eV, so beside a steep edge they take in its tail.", "These states are calculated without spin–orbit coupling, which would split Au 5d."], "caution": "Some of these results are doubtful; see the notes after them.", "values": {"filled_shells": {"Au 5d": {"electrons_per_atom": 9.8, "centre_eV": -4.92, "lower_mark_eV": -6.2, "upper_mark_eV": -3.5}}, "states_at_the_fermi_level_per_eV_per_atom": 0.27, "mean_states_per_eV_per_atom_in_ranges_from_the_fermi_level": {"−1.5 to 0 eV": 0.28, "−0.3 to 0 eV": 0.27, "0 to 0.3 eV": 0.25, "0 to 1.5 eV": 0.25}, "shares_at_the_fermi_level_percent": {"Au 5d": 10, "the rest": 90}, "states_at_the_fermi_level_per_eV_per_atom_of_its_element": {"Au 5d": 0.046}}, "structure": {"cell": {"a": 12.304, "c": 5.618}, "sites": [["Mg", "18f", 0.0475, 0.2267, 0.1981], ["Au", "3a", 0, 0, 0], ["Au", "3b", 0, 0, 0.5], ["Au", "18f", 0.0521, 0.2565, 0.6894]], "relaxed_in": "r²SCAN", "starting_structure": "a calculated one from the Open Quantum Materials Database"}, "ground_state": {"method": "r²SCAN", "program": "our DFT code", "energy_above_hull_meV_per_atom": 9, "magnetic_order": "none"}, "notes_on_the_results": {"notes": ["Within 1.5 eV of the Fermi level the density of states, per eV and atom and averaged over about 0.1 eV, is highest (0.30) at −1.10 eV. Within 1.5 eV of the Fermi level it is lowest (0.22) at +1.15 eV.", "The rest of the states lies in shells that aren't named, such as most elements' outer s, or in no orbital, as between the atoms. At the Fermi level it is so large that the named shells are a poor description. Most metals' empty p shells aren't projected on, so their neighbours' counts and shares take in part of that weight."]}, "run_times": {"this_property": ["Our DFT code, r²SCAN single point with density of states (14 atoms, 7×7×7 k-mesh, 13×13×13 k-mesh for the density of states): 54 s on 16 vCPUs (AMD EPYC)."]}}